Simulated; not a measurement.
{"formula": "Cd2ZnSe2S", "space_group": "Cmc2_1", "property": "self-trapping of a carrier as a small polaron", "of": {"carrier": "electron"}, "method": {"name": "r²SCAN+rVV10 supercell at one k-point, searched from several distortions in PBEsol, with the carrier's self-interaction avoided by taking its energy from an orbital of the distorted, neutral cell and its forces from a run with a twentieth of it", "program": "VASP 6.6.1, with our DFT code for the permittivities", "known_error": "In 34 cases in oxides and halides, of which only three were free holes, it agreed with measurement on whether a carrier traps itself."}, "notes": ["A starting distortion around a single atom was calculated for Cd, and for no other element.", "The remaining notes are on the crystal's structure and ground state.", "The gap in r²SCAN+rVV10 is typically 20 to 30% too narrow, by our tests."], "values": {"trapping_energy_eV": 0.0}, "structure": {"cell": {"a": 12.505, "b": 7.166, "c": 6.708}, "sites": [["Cd", "8b", 0.1588, 0.1754, 0], ["Zn", "4a", 0, 0.3515, 0.4833], ["Se", "8b", 0.1557, 0.1793, 0.6059], ["S", "4a", 0, 0.3563, 0.1348]], "relaxed_in": "r²SCAN+rVV10", "starting_structure": "a calculated one from the Alexandria database"}, "ground_state": {"method": "r²SCAN+rVV10", "program": "our DFT code", "energy_above_hull_meV_per_atom": 22, "magnetic_order": "none"}, "notes_on_the_results": {"notes": ["The supercell has 48 atoms, and its images lie 9.8 Å apart. In that cell, at one mean-value k-point, away from Γ, VASP relaxed two starting distortions with PBEsol, in which none bound the electron, and then the likeliest of them with r²SCAN+rVV10. In r²SCAN+rVV10, at that k-point, the undistorted cell's lowest empty orbital is 40% on Se, 32% on Cd, 18% on S and 10% on Zn, counting only what lies within spheres about the atoms, which would miss much of it if it is s-like.", "No self-trapped electron was found. From the likeliest starting structure it spread too far to count as localised in both functionals, even when the forces that it exerts on the atoms were artificially increased. So the trapping energy is given as 0. A large polaron, wider than the cell, isn't ruled out."]}, "run_times": {"this_property": ["Our DFT code, r²SCAN single point, 2 runs (12 atoms): 9 s (36 k-points) and 20 s (128 k-points) on 4 vCPUs (AMD EPYC).", "Our DFT code, r²SCAN single point with band energies, 3 runs (12 atoms, 36 k-points): from 10 s (bands at 4 k-points) to 27 s (bands at 57 k-points) on 4 vCPUs (AMD EPYC), summing to 47 s.", "Our DFT code, r²SCAN DFPT Γ-point phonons, permittivity and Born charges with their ground state (12 atoms, 72 k-points, 6×6×6 k-mesh for the density and further k-points of its own for the field's response): 2.7 min on 16 vCPUs (AMD EPYC)."]}}